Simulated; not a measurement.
{"material": "amorphous In₇₂Zn₂₈ oxide", "nominal_atomic_percent": {"In": 30.51, "O": 57.63, "Zn": 11.86}, "how_its_cells_were_made": "The learned potential PET-MAD-S 1.6 cooled 6 melts of about 98 atoms (starting temperature 3100 to 3700 K) at 69 to 250 K/ps, with its pressure corrected to DFT's, to 45% of their starting temperature, and then to 300 K in a few ps. VASP, in r²SCAN+rVV10 without spin, then relaxed each glass's atoms and volume at 0 K. Springs kept the hot anions from pairing. So fast a quench leaves more disorder than a real glass has, and the composition may really crystallise or unmix.", "cell": "Number 1 of 6. One cell's values scatter about the glass's.", "atoms_in_the_cell": {"In": 30, "O": 57, "Zn": 12}, "structure": {"method": "A learned potential's quench, last relaxed in r²SCAN+rVV10 by our DFT code.", "cubic_cell_side_angstrom": 10.883, "positions_angstrom": {"In": [[6.64, 9.63, 1.29], [9.74, 4.56, 2.73], [2.16, 5.01, 7.44], [0.84, 2.27, 7.19], [6.37, 3.64, 8.39], [9.07, 9.01, 4.14], [8.7, 1.51, 2.8], [5.72, 6.79, 7.19], [8.8, 8.42, 9.11], [9.41, 7.08, 0.9], [6.18, 9.98, 8.31], [1.29, 2.66, 4.11], [6.58, 6.84, 3.36], [4.17, 0.77, 2.99], [0.4, 8.25, 6.68], [6.01, 3.64, 2.42], [3.16, 7.55, 5.22], [6.47, 6.63, 10.51], [4.24, 4.19, 5.08], [7.6, 3.71, 5.52], [1.54, 7.39, 10.19], [2.22, 5.02, 2.1], [8.96, 0.37, 6.89], [9.12, 1.31, 9.99], [6.07, 1.21, 5.92], [3.75, 7.88, 1.92], [1.06, 10.54, 9.25], [3.5, 1.7, 8.75], [1.27, 1.61, 1.16], [9.65, 5.1, 8.52]], "O": [[8.3, 6.16, 2.41], [8.23, 0.29, 1.09], [1.51, 6.55, 6.18], [7.85, 8.34, 0.14], [1.88, 9.34, 5.37], [6.06, 4.71, 0.62], [0.86, 4.65, 3.74], [3.16, 6.05, 0.48], [10.47, 0.98, 8.34], [9.98, 9.76, 5.96], [10.15, 8.47, 2.33], [2.55, 8.79, 0.41], [5.46, 1.76, 1.75], [6.69, 7.97, 8.64], [5.39, 5.56, 8.96], [3.99, 5.8, 6.39], [0.02, 4.26, 7.05], [0.09, 1.54, 5.41], [5.53, 3.23, 6.43], [2.05, 3.44, 0.72], [2.1, 3.27, 8.63], [2.1, 1.01, 3.02], [2.57, 0.71, 10.42], [8.48, 5.81, 10.19], [2.42, 3.34, 5.84], [8.13, 3.37, 1.94], [9.94, 10.81, 3.38], [1.5, 8.71, 8.43], [7.85, 2.1, 6.95], [2.35, 6.95, 3.21], [9.95, 3.43, 9.98], [10.64, 2.52, 2.48], [7.08, 10.25, 6.27], [9.61, 7.15, 7.62], [7.18, 9.07, 3.35], [4.56, 9.94, 1.9], [4.8, 2.94, 9.7], [9.16, 4.8, 4.8], [0.98, 5.7, 9.17], [6.97, 7.25, 5.52], [5.72, 7.51, 1.37], [4.92, 0.59, 7.67], [10.81, 0.38, 0.1], [10.23, 7.33, 4.83], [4.75, 7.81, 3.91], [4.58, 0.14, 4.89], [7.74, 4.95, 7.35], [10.49, 8.32, 10.38], [8.28, 10.45, 8.82], [3.73, 3.74, 3.12], [7.15, 2.05, 4.18], [6.14, 4.83, 4.14], [4.54, 8.63, 6.64], [7.39, 2.48, 9.9], [5.64, 10.52, 10.34], [0.15, 5.84, 1.5], [2.17, 0.56, 7.57]], "Zn": [[5.87, 9.15, 5.04], [0.47, 7.23, 3.15], [3.81, 10.21, 0.08], [4.28, 4.65, 10.57], [5.89, 1.58, 10.78], [0.6, 10.67, 4.69], [3.37, 10.33, 6.45], [0.11, 5.34, 5.39], [9.97, 10.08, 1.37], [0.93, 3.99, 10.17], [8.66, 6.5, 5.95], [8.1, 4.02, 0.11]]}}, "density": {"method": "The volume that VASP's r²SCAN+rVV10 gave after the learned potential's quench.", "known_error": "It was 4% from the measured density (root mean square) in 45 oxide glasses and dense films.", "g_per_cm3": 6.62}, "thermal_conductivity": {"method": "Calculated by the harmonic theory of Allen and Feldman, in r²SCAN+rVV10 without spin, by our plane-wave PAW DFT code. That relaxed the cell's atoms again at its volume, to 0.003 eV/Å, and found its force constants by perturbation theory, at 500 eV and Γ. They were interpolated to 4×4×4 wavevectors, with the long-ranged forces of the Born charges. A mode's diffusivity sums its couplings to the others by the heat flux, and we gave that sum's delta function a Gaussian's standard deviation of 0.97 meV, which is four spacings of the lower half of the modes. The modes have Bose–Einstein statistics, and the structure is frozen at every temperature. Anharmonicity, the long free paths of sound waves, any electrons' heat and a film's interfaces are left out.", "known_error": "It usually reads low, and it failed its check on films. For about 55 bulk oxide glasses at room temperature, it gave a median 0.8 of the measured value, and 0.65 to 1.1 for eight in ten. About a quarter of those were measured as diffusivities, which we multiplied by our own heat capacities. For 19 oxide and nitride films the median was 0.8 too, but that range was 0.5 to 1.6, and it predicted the changes between one laboratory's films no better than assuming none. In–Zn and In–Ga–Zn oxides read 0.45 to 0.75, and no oxide of Hf or Zr could be checked. Other temperatures are nearly unchecked, and the cold values can be much lower still, as Si₃N₄'s was at 100 K.", "cautions": ["Some of these results are doubtful; see the notes after them."], "at_300_k_w_per_m_k": 0.827, "along_x_y_and_z_at_300_k_w_per_m_k": [0.803, 0.828, 0.849], "by_temperature_w_per_m_k": {"100 K": 0.468, "150 K": 0.615, "200 K": 0.715, "250 K": 0.782, "300 K": 0.827, "400 K": 0.88, "500 K": 0.908, "600 K": 0.925}, "notes_on_the_results": {"cautions": ["In this cell, the Bragg reflections are near or over our limit for a glass, so there may be some crystalline order."]}}, "dielectric_response": {"method": "Perturbation theory in r²SCAN+rVV10 by our DFT code, on a shifted 2×2×2 mesh, with the ions' part from the harmonic modes at Γ. One soft mode can dominate that part in a cell.", "known_error": "These weren't themselves checked against measurements. In 356 oxide cells both constants were a median 2% above those of a method in VASP, whose static constant erred by about 25% against measured oxides. That one was 1.6 to 1.8 times too high for five of nine films with much La or Zr, and only 0.4 to 0.6 of the four highest measured constants, those of Nb₂O₅, SrTa₂O₆, LaLuO₃ and a bismuth borate.", "electronic_dielectric_constant": 4.57, "static_dielectric_constant": 15.6, "mean_born_charges_e": {"In": 3.24, "O": -2.16, "Zn": 2.17}}, "notes_on_the_results": {"remarks": ["3 of the 6 melts showed Bragg peaks at first, and ended amorphous only when cooled again, faster."]}, "run_times": ["r²SCAN+rVV10 relaxation, perturbation theory with a field and Allen–Feldman sums in our DFT code (99 atoms): 676 s on 16 vCPUs (AMD EPYC)."]}